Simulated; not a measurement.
{"formula": "Ce3Au6Sn5", "space_group": "Pmmn", "property": "relaxed structure and formation energy", "method": {"name": "r²SCAN", "program": "dft", "known_error": "On alloys and other crystals with few anions or none in our tests, it missed measured formation enthalpies by 0.05 eV per atom and volumes by 1.5% on average. Its competing phases and elements may have used any of our builds. Put on one zero, their energies agreed within 0.13 meV per atom in nine of ten, but about one magnetic run in fifty ended in another state."}, "notes": ["A learned potential took the relaxation's first steps, and DFT finished it. No distortion of lower symmetry was looked for, except any that an order of spins or orbitals brings, so the crystal may be unstable against one.", "The values with spin–orbit coupling rest on a further run, with no atom moved and the spins started along c. All the others leave it out.", "The hull is built from a list of measured and predicted phases of these elements, in the same method. Most of those were relaxed by a learned potential and then loosely by DFT, which in a few left the potential's cell as it was.", "In our tests the cohesive energies of 22 transition metals missed by 0.4 eV per atom on average, and a compound carries its elements' errors in proportion.", "The states at the Fermi level are averaged over about 0.1 eV.", "A label such as Ce1 counts that element's sites, in the structure's order.", "The formation energy is relative to fcc Ce, fcc Au and grey Sn.", "Our list of phases has no other structure of this formula, so none was compared.", "r²SCAN leaves the 4f electron of trivalent Ce at the Fermi level, which can make an insulator a metal. A partly filled 4f shell has several states in r²SCAN, and a calculation can end in one that is up to 0.1 eV per atom above the lowest. r²SCAN puts grey tin, the reference for Sn, about 0.1 eV per atom too far below white tin, the metal (against the real difference in Mehl et al., arXiv:2010.07168). So a metal's formation energy can be about 0.1 eV too high for each Sn atom, as our fit to measured intermetallics also finds, with a wide scatter. That changes its energy above the hull only where elemental Sn is a competing phase.", "r²SCAN can give a metal moments that are too large, or that the real one lacks, and can choose the wrong order.", "The moment on Ce is the spin alone, without the orbital moment, which opposes the spin and is usually larger."], "caution": "Some of these results are doubtful; see the notes after them.", "values": {"formation_energy_eV_per_atom": -0.643, "energy_above_hull_meV_per_atom": 0, "cohesive_energy_eV_per_atom": 4.13, "band_gap_eV": 0.0, "states_at_fermi_level_per_eV_per_atom": 0.41, "unenhanced_sommerfeld_coefficient_mJ_per_K2_per_mol_of_atoms": 0.96, "density_g_per_cm3": 11.17, "volume_Å3_per_atom": 23.32, "magnetic_order": "ferrimagnetic", "kind_of_order_is_decided_in_this_method": false, "net_moment_μB_per_formula_unit": 1.14, "formation_energy_with_spin_orbit_eV_per_atom": -0.651, "band_gap_with_spin_orbit_eV": 0.0, "states_at_fermi_level_with_spin_orbit_per_eV_per_atom": 0.41, "dimensions_of_bonding": 3, "is_polar": false, "nearest_neighbours_Å": {"Au–Sn": 2.67, "Au–Au": 2.89, "Ce–Au": 3.21}, "neighbours": {"Ce1": "8 Au (2 at 3.41, 4 at 3.50 and 2 at 3.70 Å) and 6 Sn (4 at 3.45 and 2 at 3.49 Å)", "Ce2": "7 Au at 3.21 to 3.63 Å and 8 Sn at 3.35 to 3.80 Å", "Au1": "4 Sn (2 at 2.77 and 2 at 2.99 Å), 4 Au at 3.06 Å and 4 Ce (2 at 3.33 and 2 at 3.70 Å)", "Au2": "2 Au at 2.89 Å, 6 Sn (4 at 3.05 and 2 at 3.20 Å) and 2 Ce at 3.21 Å", "Au3": "4 Sn (2 at 2.76, 1 at 2.81 and 1 at 2.87 Å), 2 Au at 3.06 Å and 4 Ce (2 at 3.29, 1 at 3.41 and 1 at 3.63 Å)", "Au4": "4 Sn (1 at 2.67, 2 at 2.75 and 1 at 2.88 Å), 1 Au at 2.89 Å and 4 Ce (2 at 3.43 and 2 at 3.50 Å)", "Sn1": "6 Au (2 at 2.87, 2 at 2.99 and 2 at 3.20 Å), 2 Sn at 3.25 Å and 4 Ce at 3.44 Å [cuboctahedron]", "Sn2": "5 Au (2 at 2.75, 1 at 2.88 and 2 at 3.05 Å), 1 Sn at 3.25 Å and 4 Ce (2 at 3.35, 1 at 3.49 and 1 at 3.73 Å)", "Sn3": "5 Au at 2.67 to 2.81 Å and 4 Ce (2 at 3.38 and 2 at 3.45 Å) [1 more Ce at 3.80 Å]"}, "lowest_mixture_of_other_formulas": [{"formula": "CeAu2Sn", "space_group": "P6_3/mmc", "share_of_atoms": 0.476, "formation_energy_eV_per_atom": -0.727, "structure_is_from": "Alexandria"}, {"formula": "CeAuSn", "space_group": "P6_3mc", "share_of_atoms": 0.286, "formation_energy_eV_per_atom": -0.888, "structure_is_from": "the Materials Project"}, {"formula": "Au2Sn3", "space_group": "Pnma", "share_of_atoms": 0.238, "formation_energy_eV_per_atom": -0.115, "structure_is_from": "our own calculations"}], "energy_above_that_mixture_meV_per_atom": -16}, "structure": {"origin_choice": 2, "cell": {"a": 4.611, "b": 13.76, "c": 10.293}, "sites": [["Ce", "2a", 0.25, 0.25, 0.2435], ["Ce", "4e", 0.25, 0.5656, 0.2463], ["Au", "2b", 0.25, 0.75, 0.0374], ["Au", "2b", 0.25, 0.75, 0.438], ["Au", "4e", 0.25, 0.1037, 0.9758], ["Au", "4e", 0.25, 0.5892, 0.6188], ["Sn", "2a", 0.25, 0.25, 0.7773], ["Sn", "4e", 0.25, 0.1079, 0.5249], ["Sn", "4e", 0.25, 0.5874, 0.8785]], "relaxed_in": "r²SCAN", "before_relaxation": {"source": "a calculated one from the Materials Project", "space_group": "Pmmn", "origin_choice": 2, "cell": {"a": 4.658, "b": 13.781, "c": 10.27}, "sites": [["Ce", "2a", 0.25, 0.25, 0.2434], ["Ce", "4e", 0.25, 0.5668, 0.2454], ["Au", "2b", 0.25, 0.75, 0.039], ["Au", "2b", 0.25, 0.75, 0.4398], ["Au", "4e", 0.25, 0.1035, 0.9772], ["Au", "4e", 0.25, 0.5868, 0.6188], ["Sn", "2a", 0.25, 0.25, 0.7768], ["Sn", "4e", 0.25, 0.1094, 0.5228], ["Sn", "4e", 0.25, 0.587, 0.879]]}}, "notes_on_the_results": {"notes": ["The relaxed crystal is itself among the listed phases, one from the Materials Project, and the Materials Project or the COD lists a sample in its space group.", "The magnetic order is undecided, since the lowest states are too close to rank with confidence."]}, "run_times": {"relaxation_and_ground_state": ["The learned potential PET-MAD, first guess at the structure, which DFT may not use (28 atoms): 13 s on 4 vCPUs (AMD EPYC).", "r²SCAN single point (28 atoms, 16 k-points, spin-polarised): 3.5 min on 4 vCPUs (AMD EPYC).", "r²SCAN single point, 21 runs (spin-polarised): from 2.4 min to 26 min (both of those: 28 atoms, 60 k-points, light settings) on 16 vCPUs, summing to 4.0 h.", "r²SCAN single point, 6 runs (spin-polarised): from 7.9 min (56 atoms, 24 k-points, light settings) to 3.9 h (56 atoms, 72 k-points) on 32 vCPUs (Intel Xeon), summing to 6.6 h.", "r²SCAN relaxation, with its SCF unconverged (28 atoms, 72 k-points, spin-polarised): 7.7 min on 16 vCPUs (Intel Xeon).", "r²SCAN relaxation, 2 runs (spin-polarised): 92 min (28 atoms, 72 k-points, 9 steps) and 96 min (56 atoms, 32 k-points, 3 steps) on 32 vCPUs (Intel Xeon).", "r²SCAN relaxation (56 atoms, 32 k-points, spin-polarised, 10 steps): 73 min on 16 vCPUs (Intel Xeon).", "r²SCAN single point (28 atoms, 60 k-points, light settings): 25 s on 16 vCPUs (Intel Xeon).", "r²SCAN single point with band energies, with its SCF unconverged (28 atoms, 144 k-points, bands at 102 k-points, spin-polarised): 33 min on 16 vCPUs (Intel Xeon).", "r²SCAN single point with band energies (28 atoms, 144 k-points, bands at 102 k-points, spin-polarised): 37 min on 16 vCPUs (Intel Xeon).", "r²SCAN single point with density of states (28 atoms, 63 k-points, 504-point k-mesh for the density of states, spin-polarised): 26 min on 16 vCPUs (Intel Xeon).", "r²SCAN+SOC single point with density of states, with its SCF unconverged (28 atoms, 63 k-points, 504-point k-mesh for the density of states): 3.7 h on 16 vCPUs (Intel Xeon).", "r²SCAN+SOC single point with density of states (28 atoms, 63 k-points, 504-point k-mesh for the density of states): 3.4 h on 32 vCPUs (Intel Xeon).", "Together these used 590 vCPU-hours."]}}